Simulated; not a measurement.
{"formula": "Mg2TeO5", "space_group": "C2/c", "property": "refractive index and optical absorption", "method": {"name": "r²SCAN by independent particles, moved to HSE06's gap, without excitons, local fields, phonons or spin–orbit coupling", "program": "dft", "known_error": "In our tests on 54 crystals with direct gaps over 1.2 eV, it missed the refractive index measured below the gap by 3% on average, while Abbe numbers were about a quarter too high, and absorption near the edge was often only half the measured."}, "notes": ["If p, d or f levels of Te form a band edge, spin–orbit coupling mixes them, which can brighten a weak or forbidden transition, though not one that parity forbids, and can shrink the spread between polarisations.", "The remaining notes are on the crystal's structure and ground state.", "The gap in r²SCAN is typically 20 to 30% too narrow, by our tests."], "values": {"refractive_index_at_long_wavelengths": 1.79, "electronic_permittivity": 3.21, "refractive_index_at_589_nm": 1.82, "refractive_index_at_589_nm_by_polarisation": {"at 30° from a": 1.79, "at 52° from c": 1.81, "along b": 1.85}, "birefringence_at_long_wavelengths": 0.055, "birefringence_at_589_nm": 0.057, "abbe_number": 45, "onset_of_direct_absorption_at_1_per_μm_eV": 4.78, "onset_above_band_gap_eV": 0.37, "onset_of_direct_absorption_at_10_per_μm_eV": 5.44, "direct_absorption_at_589_nm_per_μm": 0, "efficiency_of_an_ideal_solar_cell_0.5_μm_thick_by_direct_absorption_percent": 0.0}, "structure": {"cell": {"a": 10.36, "b": 5.153, "c": 7.182, "beta": 112.34}, "sites": [["Mg", "8f", 0.1356, 0.4837, 0.2354], ["Te", "4a", 0, 0, 0], ["O", "4e", 0, 0.8192, 0.25], ["O", "8f", 0.0775, 0.3189, 0.4562], ["O", "8f", 0.1778, 0.1403, 0.1425]], "relaxed_in": "r²SCAN", "starting_structure": "a calculated one from the Alexandria database"}, "ground_state": {"method": "r²SCAN", "program": "dft", "energy_above_hull_meV_per_atom": 10, "magnetic_order": "none"}, "notes_on_the_results": {"notes": ["Every transition is moved up by 1.14 eV, which makes the least direct gap 4.56 eV, as in HSE06. The band gap in HSE06 is 4.40 eV, and without phonons nothing is absorbed between the two.", "The transition across r²SCAN's least direct gap, at Γ, is forbidden or nearly so: its Kane energy 2|p|²/m is under 0.01 eV. The first transition at that point whose mean Kane energy is 1 eV or more lies 0.17 eV higher.", "Some polarisation reaches 1 per μm at 4.73 eV, and at 5.01 eV all of them do, a spread of 0.28 eV. The first polarisation lies at 24° from c and the last along b, 90° apart.", "Up to 12 eV, the mean ε₂, smoothed, has peaks of 1.6 at 6.9 eV and 6.9 at 11.0 eV.", "The onsets share the error of HSE06's gap. In our tests on crystals other than halides to which it gave 4 to 6 eV, HSE06 missed 14 measured band gaps by 0.4 eV on average, nearly always too narrow, and 28 edges of absorption by as much, either way."]}, "run_times": {"this_property": ["HSE06 single point with band energies (16 atoms, 30 k-points, bands at 6 k-points): 23 s on 16 vCPUs (Intel Xeon).", "r²SCAN single point with independent-particle optics, 2 runs (16 atoms, 100 k-points): 17 s (1 k-point for the optics, 24 empty bands) and 5.0 min (42 empty bands) on 4 vCPUs (Intel Xeon 6975P-C).", "Together these used 27 vCPU-minutes."]}}